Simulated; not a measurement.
{"formula": "FrEuMnSe3", "space_group": "Cmcm", "property": "electric field gradients and quadrupole couplings", "method": {"name": "r²SCAN+rVV10", "program": "dft", "known_error": "In our tests on 74 crystals, none a known magnet or with a U, 83 quadrupole couplings lay typically 10% from the measured ones, but small ones can be far off, and in four salts with nearly degenerate d orbitals Fe's Mössbauer splittings were mostly 1.6 to 3 times too large."}, "notes": ["The gradients are for atoms at rest. Vzz is the tensor's principal value of largest size. A coupling is the size of eQVzz/h, for the isotope's tabulated quadrupole moment Q (Stone, IAEA, INDC(NDS)-0833, 2021). A site's number counts its element's sites in the structure's order.", "Spin–orbit coupling is left out, which can move the gradients at and beside Eu. In our tests it moved some heavy elements' by next to nothing, and Bi's in Bi₂Se₃ by over half.", "We haven't compared a gradient at Eu with measurement, so the known error doesn't cover it.", "We haven't compared a gradient at Fr with measurement, so the known error doesn't cover it.", "The gradients are those of the magnetic state, whose order, uneven filling of the orbitals or slight distortion can give a site a gradient or an asymmetry that the structure's symmetry forbids. Where it makes a site's atoms differ, the largest is given. An NQR line leaves out the hyperfine field of that order, which would split it.", "The remaining notes are on the crystal's structure and ground state.", "Nearly all the compounds of Fr from which the hull is built are copies of like elements' compounds, so a missing competing phase is likelier than usual.", "r²SCAN puts Eu's filled 4f levels too high, which narrows the gap of a compound of divalent Eu or closes it, and its volume can be 5% too small.", "Without a U, r²SCAN+rVV10 can turn an insulating sulfide or selenide with moments into a metal, as r²SCAN did GaV₄S₈ in our tests, though most such metals had no gap in HSE06 either.", "r²SCAN+rVV10 can give a metal moments that are too large, or that the real one lacks, and can choose the wrong order."], "caution": "Some of these results are doubtful; see the notes after them.", "structure": {"cell": {"a": 4.279, "b": 15.911, "c": 11.41}, "sites": [["Fr", "4c", 0, 0.2637, 0.25], ["Eu", "4a", 0, 0, 0], ["Mn", "4c", 0, 0.5437, 0.25], ["Se", "4c", 0, 0.954, 0.25], ["Se", "8f", 0, 0.38, 0.5629]], "relaxed_in": "r²SCAN+rVV10", "starting_structure": "a guess, made by putting other elements into another crystal's structure, with its cell estimated from like compounds, by learned potentials and a fit to DFT's volumes"}, "values": {"sites": {"Fr": {"Vzz_1e21_V_per_m2": 13.0, "asymmetry": 0.44}, "Eu": {"Vzz_1e21_V_per_m2": 4.76, "asymmetry": 0.06, "isotope": "151Eu", "quadrupole_coupling_size_MHz": 104, "highest_NQR_line_MHz": 31.2}, "Mn": {"Vzz_1e21_V_per_m2": -3.97, "asymmetry": 0.16, "Vzz_axis": "along c", "isotope": "55Mn", "quadrupole_coupling_size_MHz": 31.7, "highest_NQR_line_MHz": 9.45}, "Se1": {"Vzz_1e21_V_per_m2": -8.71, "asymmetry": 0.79}, "Se2": {"Vzz_1e21_V_per_m2": 5.7, "asymmetry": 0.02}}}, "ground_state": {"method": "r²SCAN+rVV10", "program": "dft", "energy_above_hull_meV_per_atom": 27, "magnetic_order": "ferromagnetic", "kind_of_order_is_decided_in_this_method": false}, "notes_on_the_results": {"notes": ["By Löwdin's projections, Mn's d orbitals hold 5.36 electrons, and dxy + dx²−y² − (dxz + dyz)/2 − dz² is −0.05, with z along the axis of Vzz. These counts move charge from anions to cations, so they compare only between sites with like neighbours, and to about 0.03 electron. A positive imbalance makes Vzz more positive, but uneven p orbitals, which aren't counted, often outweigh it.", "At Fr, Eu, Se1 and Se2, a coarser mesh of k-points may change the gradient by up to a quarter, or by 0.04 × 10²¹ V/m² where it is small.", "The remaining notes are on the crystal's structure and ground state.", "The magnetic order is undecided, since the lowest states are too close to rank with confidence."]}, "run_times": {"this_property": ["r²SCAN+rVV10 single point with electric field gradients, 2 runs (12 atoms, spin-polarised): 2.5 min (288 k-points) and 2.7 min (480 k-points) on 16 vCPUs (Intel Xeon).", "r²SCAN+rVV10 single point (12 atoms, 288 k-points, spin-polarised): 66 s on 16 vCPUs (AMD EPYC).", "Together these used 1.7 vCPU-hours."]}}